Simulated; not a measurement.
{"formula": "Cs2ZrTe3O12", "space_group": "R-3m", "property": "relaxed structure and formation energy", "method": {"name": "r²SCAN", "program": "our DFT code", "known_error": "On oxides and halides in our tests, it missed measured formation enthalpies by 0.07 eV per atom and volumes by 1% on average. Its competing phases and elements may have used any of our builds. Put on one zero, their energies agreed within 0.13 meV per atom in nine of ten, but about one magnetic run in fifty ended in another state."}, "notes": ["A learned potential took the relaxation's first steps, and DFT finished it. No distortion of lower symmetry was looked for, except any that an order of spins or orbitals brings, so the crystal may be unstable against one.", "The values with spin–orbit coupling rest on a further run, with no atom moved. All the others leave it out. In our tests on six compounds, our DFT code and VASP differed by 0.01 eV per atom on average in the coupling's effect on the formation energy.", "The hull is built from a list of measured and predicted phases of these elements, in the same method. Most of those were relaxed by a learned potential and then loosely by DFT, which in a few left the potential's cell as it was.", "In our tests the cohesive energies of 22 transition metals missed by 0.4 eV per atom on average, and a compound carries its elements' errors in proportion.", "A label such as O1 counts that element's sites, in the structure's order.", "Our list of phases has no other structure of this formula, so none was compared.", "The gap in r²SCAN is typically 20 to 30% too narrow, by our tests."], "structure": {"cell": {"a": 7.257, "c": 18.295}, "sites": [["Cs", "6c", 0, 0, 0.3742], ["Zr", "3a", 0, 0, 0], ["Te", "9d", 0.5, 0, 0.5], ["O", "18h", 0.1305, 0.8695, 0.1877], ["O", "18h", 0.1334, 0.8666, 0.9331]], "relaxed_in": "r²SCAN", "before_relaxation": {"source": "a calculated one from the Alexandria database", "space_group": "R-3m", "cell": {"a": 7.358, "c": 18.511}, "sites": [["Cs", "6c", 0, 0, 0.374], ["Zr", "3a", 0, 0, 0], ["Te", "9d", 0.5, 0, 0.5], ["O", "18h", 0.1315, 0.8685, 0.1886], ["O", "18h", 0.1336, 0.8664, 0.9335]]}}, "values": {"formation_energy_eV_per_atom": -1.784, "energy_above_hull_meV_per_atom": 0, "cohesive_energy_eV_per_atom": 4.45, "band_gap_eV": 2.48, "gap_is_direct": false, "least_direct_gap_eV": 2.96, "density_g_per_cm3": 5.56, "volume_Å3_per_atom": 15.45, "magnetic_order": "none", "formation_energy_with_spin_orbit_eV_per_atom": -1.772, "band_gap_with_spin_orbit_eV": 2.49, "least_direct_gap_with_spin_orbit_eV": 2.97, "dimensions_of_bonding": 3, "is_polar": false, "nearest_neighbours_Å": {"Te–O": 1.87, "Zr–O": 2.08, "Cs–O": 3.19}, "neighbours": {"Cs": "18 O (6 at 3.19 and 12 at 3.68 to 3.79 Å)", "Zr": "6 O at 2.08 Å [ZrO₆ octahedron]", "Te": "6 O (2 at 1.87 and 4 at 1.95 Å) [TeO₆ octahedron, angles 86 to 94°]", "O1": "2 Te at 1.95 Å (137° apart) and 1 Cs at 3.19 Å", "O2": "1 Te at 1.87 Å, 1 Zr at 2.08 Å (Te–O–Zr 139°) and 3 Cs (1 at 3.19 and 2 at 3.68 Å)"}, "lowest_mixture_of_other_formulas": [{"formula": "CsTe2O6", "space_group": "R-3m", "share_of_atoms": 0.667, "formation_energy_eV_per_atom": -1.29, "structure_is_from": "the Materials Project"}, {"formula": "ZrO2", "space_group": "P2_1/c", "share_of_atoms": 0.167, "formation_energy_eV_per_atom": -3.742, "structure_is_from": "the Materials Project"}, {"formula": "Cs2TeO4", "space_group": "Pnma", "share_of_atoms": 0.13, "formation_energy_eV_per_atom": -1.53, "structure_is_from": "the Materials Project"}, {"formula": "O2", "space_group": "C2/m", "share_of_atoms": 0.037, "formation_energy_eV_per_atom": -0.028, "structure_is_from": "the Materials Project"}], "energy_above_that_mixture_meV_per_atom": -101}, "notes_on_the_results": {"notes": ["Through its 6 O, Zr shares corners with 6 Te. Through its 6 O, Te shares corners with 2 Zr and 4 Te (Te–O–Te 137°). That count leaves out Cs.", "The formation energy is relative to bcc Cs, ω-Zr (lower in r²SCAN than its usual form), trigonal Te and O₂ molecules.", "The relaxed crystal is itself among the listed phases, one from Alexandria.", "No moments survive from a start with parallel spins.", "The band gap is indirect, from a point near k = (0.14, 0.06, 1.46) to Γ. The least direct gap lies at Γ. Here k is in the reciprocal axes of the conventional cell."]}, "run_times": {"relaxation_and_ground_state": ["The learned potential PET-MAD, first guess at the structure, which DFT may not use (18 atoms): 10 s on 4 vCPUs (AMD EPYC).", "Our DFT code, r²SCAN single point, 3 runs (18 atoms): from 11 s (50 k-points, spin-polarised) to 18 s (3×3×3 k-mesh) on 4 vCPUs, summing to 47 s.", "Our DFT code, r²SCAN relaxation (18 atoms, 50 k-points, 6 steps): 11 s on 4 vCPUs (AMD EPYC).", "Our DFT code, r²SCAN single point with band energies, 3 runs (18 atoms, 50 k-points): from 18 s (bands at 25 k-points) to 19 s (bands at 33 k-points) on 4 vCPUs (Intel Xeon), summing to 55 s.", "Our DFT code, r²SCAN+SOC single point with band energies (18 atoms, 3×3×3 k-mesh, bands at 10 k-points): 10 s on 16 vCPUs (AMD EPYC).", "Together these used 11 vCPU-minutes."]}}